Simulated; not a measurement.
{"film": "amorphous Ga–Zn oxide (Ga:Zn = 5:1)", "defect": "an oxygen vacancy", "series": "Oxygen vacancies in amorphous Ga–Zn oxide (Ga:Zn = 5:1), from site to site", "method": "Plane-wave PAW DFT in our DFT code, at the one k-point (¼, ¼, ¼) and at the film's own fixed lattice. r²SCAN found the structures, with the middle of a smooth cutoff at 330 eV in the searches and then at 540 eV. HSE06, DD-PBE0 and HISS are single points at those structures, at 510 eV. DD-PBE0 has 1/ε∞ = 0.309 of exact exchange, by the film's calculated ε∞, and HISS is a double range-separated hybrid. An even number of electrons was relaxed without spin, and then tested for a lower magnetic state in r²SCAN, but in the hybrids only at saddles with a narrow gap. \"HSE06, relaxed\" is no single point, but has each structure converged again in HSE06. At each charge DFT relaxed starting structures about the site, and for a full shell that stayed there a learned potential proposed more. The lowest form at the site was taken, which needn't be the lowest in the cell. Where hops were searched, it then settled, step by step, into any lower minimum that it reaches with its electrons kept, either over less than 0.2 eV or, if that minimum is no hop away, by a way no higher than its lowest hop. Values are for the settled form unless they say otherwise. A vacancy lies at that O site of the perfect film which is left over when all O are matched to those by the least movement, so it can move while trapped electrons stay on some of the same metals. An ionised one often settles at another site, and its main level then includes that move. Annealing, which wasn't done, would let an ionised one find lower sites and the glass close up further about it, and so raise its levels. A formation energy has the Fermi level at the conduction edge, counts O from ½O₂ and H from ½H₂ at rest, and has Kumagai and Oba's correction for a charge's images. A level (q/q′) is the Fermi level at which those charges tie. Levels are counted from the same method's conduction edge in the perfect cell, with its atoms at rest, so a negative one is in the gap and a positive one in the band. That edge is at Γ, from a 2×2×2 mesh. Electrons that spread over more than a quarter of the atoms are the band's, and give no value. Atoms' shares and charges, lengths and harmonic wavenumbers are r²SCAN's. A free energy adds the ideal gas and three modes for each atom that comes or goes, and no other change in the film's vibrations or edges. To see whether the glass itself had relaxed, each full shell's form was undone, with any missing O put back in the best of up to 25 holes. A form one hop away wasn't, and may include such a gain. It's the end of one of the lowest few hops, and others may end lower. In, Ga and Zn count as bonded to O within 2.65, 2.35 and 2.5 Å, and to H within 2.45, 2.2 and 2.25. A bond to O is broken or made if it passes that by 0.15 Å on both sides. Coordinates are in Å from the O, the vacant site, the H or the middle of two H.", "film's_making": "The film is modelled by 8 cubic, periodic and stoichiometric cells of 174 atoms, with no surface and no hydrogen of their own. A learned potential cooled each from a melt, at 10 K/ps from 1,900 to 700 K, at no pressure. r²SCAN relaxed the cells to zero pressure, though a cube keeps a shear stress of about 1 GPa, and aged them: it put a vacancy (neutral, and +2) or a proton at each O, or a hydride beside each metal atom, relaxed, undid that and relaxed again, and kept any form that was over 0.04 eV lower with no O–O or metal–metal bond. A wider search can still find lower ones. A sputtered or ALD film isn't made so, and its structure may differ.", "known_errors": "At 34 sites r²SCAN's search was repeated with twice the effort and another seed. Of their 60 forms, 49 kept their energy within 0.05 eV. Seven came out lower, by up to 0.4 eV (about 30% of r²SCAN's gap), and four higher, by up to 0.75. Forms in five compositions were relaxed again in cells eight times as large, in r²SCAN at the lower cutoff and with no new search. Some bare vacancies then gave their electrons to the band, and fell by 0.4 to 1.5 eV (30% of r²SCAN's gap or more), so the small cell can hold forms that a film wouldn't. They were all three neutral ones whose filled level lay within 0.3 eV of the conduction edge, three of 13 from there to 0.7, and seven of nine at +1 within 0.6, but none of 13 deeper forms. With electrons kept at the defect, 39 levels moved by 0.05 eV (root mean square; 4% of that gap), and 81 formation energies by 0.06, but 20 others, in which more than five atoms move over 0.5 Å, by 0.18 (15%). At the same structures, 16 r²SCAN levels differed in VASP by 0.04 eV, and 40 formation energies by 0.07 (root mean squares; 3 and 5% of the gap). From each method's conduction edge, 29 levels lay on average 0.57 eV higher in r²SCAN than in the RPA with G₀W₀'s edge, and 0.40 higher in HSE06 (19 and 14% of G₀W₀'s gap). DD-PBE0's and HISS's differed from the RPA's by 2 and 5% of it (root mean squares), though their gaps are 17% wider. Where the ionised vacancy barely stays at its site, how far it settles depends on the search. ", "lab_check": "We found no measured thermodynamic level or formation energy of this defect in an amorphous film, so those and their trends with composition are unchecked. In crystalline ZnO, each method makes the vacancy deep, with no stable +1 charge, as is observed. Its filled level's depth there was 32% (1.0 eV) less than its absorption peak's energy in HSE06, which misses our bar of 0.8 eV, and 9 to 11% less in DD-PBE0 and HISS. With no bar set, 53 neutral vacancies' filled levels in amorphous InGaZnO₄ were compared with the mean optical depths of states in two sorts of transistor, which were put down to vacancies only by comparison with DFT. On average HSE06's were 17 and 31% too shallow, DD-PBE0's 36 and 13% too deep, and HISS's within 15%. HSE06's gap of amorphous InGaZnO₄ is 21% under measured ones, and DD-PBE0's and HISS's are 8 to 9% over.", "cell": {"atoms": "Ga60 Zn12 O102", "side_Å": 12.8, "film's_density_g/cm³": 5.2}, "site": "cell 8, site 132 (Ga3), an O that was chosen at random, apart from its cell's others", "that_O_in_the_perfect_film": {"its_metals_(and_how_many_O_each_has)": "Ga at 1.84 Å (4 O), Ga at 1.92 Å (5 O), Ga at 1.96 Å (5 O)", "Bader_charge_e": -1.34, "electron's_potential_energy_over_the_mean_at_O_eV": 0.04, "atoms_within_3.5_Å_xyz": "O 0.00 0.00 0.00; Ga -1.07 1.09 -1.02; Ga -0.37 -0.99 1.60; Ga 1.83 -0.66 -0.20; O 1.63 -0.92 1.67; O 1.40 -1.96 -1.55; O -0.32 -2.72 0.85; O -2.15 -0.47 2.00; O -0.40 2.76 -1.06; O -2.79 1.06 -0.32; O 2.55 0.44 -1.60; Ga -0.04 -2.92 -0.96; O -1.39 0.49 -2.74"}, "cell's_gap_eV": {"r²SCAN": 2.38, "HSE06": 3.63, "DD-PBE0": 4.95, "HISS": 4.63, "HSE06, relaxed": 3.66}, "calculated_static_permittivity_in_the_correction": 11.0, "charges": [{"charge": "+2", "starting_structures": "27, of which 2 went to another place or bonding", "has_settled_at_another_O_site": {"its_metals_(and_how_many_O_each_has)": "Ga at 1.81 Å (4 O), Ga at 1.82 Å (4 O), Zn at 2.09 Å (4 O)", "Bader_charge_e": -1.3, "electron's_potential_energy_over_the_mean_at_O_eV": 0.52}, "from_the_chosen_site_Å": 2.99, "film's_change": {"furthest_move": "O by 1.70 Å", "move_over_0.5_Å": "9 O, 4 Ga and 1 Zn", "bonds_broken": "3 Ga–O and 4 Zn–O", "bonds_made": "3 Ga–O and 2 Zn–O"}, "atoms_within_3.5_Å_xyz": "Ga 0.98 0.29 1.29; O 0.68 -1.43 0.60; O 1.02 1.91 0.40; Ga -0.88 -2.18 0.04; O -2.35 0.17 -1.40; O -0.14 0.78 2.69; Zn -1.40 1.92 -1.54; O 0.46 1.76 -2.19; O -1.11 -2.24 -1.78; O -2.49 -1.77 0.80; Ga 2.11 2.28 -1.33; O 2.66 0.23 2.07; O 3.20 0.79 -0.99", "formation_energy_eV": {"r²SCAN": 4.36, "HSE06": 4.72, "DD-PBE0": 5.86, "HISS": 5.69, "HSE06, relaxed": 4.77}, "of_which_the_images'_correction_in_r²SCAN_eV": 0.42, "formation_energy_at_the_chosen_site,_before_it_settles_eV": {"r²SCAN": 4.39, "HSE06": 4.7, "DD-PBE0": 5.86, "HISS": 5.76, "HSE06, relaxed": 4.74}}, {"charge": "+1", "starting_structures": "6, of which 2 gave electrons to the conduction band", "trapped_electrons": {"of_the_highest_filled_level": "Ga with 4 O has 20% (and gains 0.33 e), Ga with 4 O has 13% (and gains 0.23 e)", "closest_of_those_metals": "Ga–Ga at 3.10 Å, against 3.42 in the perfect film"}, "has_settled_at_another_O_site": {"its_metals_(and_how_many_O_each_has)": "Ga at 1.81 Å (4 O), Ga at 1.82 Å (4 O), Zn at 2.09 Å (4 O)", "Bader_charge_e": -1.3, "electron's_potential_energy_over_the_mean_at_O_eV": 0.52}, "from_the_chosen_site_Å": 2.99, "film's_change": {"furthest_move": "O by 1.71 Å", "move_over_0.5_Å": "6 O, 5 Ga and 2 Zn", "bonds_broken": "2 Ga–O and 4 Zn–O", "bonds_made": "1 Ga–O and 3 Zn–O"}, "trapped_electrons'_Kohn–Sham_level_eV": {"r²SCAN": -0.44, "HSE06": -0.91, "DD-PBE0": -1.97, "HISS": -1.38, "HSE06, relaxed": -1.2}, "formation_energy_eV": {"r²SCAN": 4.92, "HSE06": 5.08, "DD-PBE0": 5.78, "HISS": 5.94, "HSE06, relaxed": 5.09}, "of_which_the_images'_correction_in_r²SCAN_eV": 0.08}, {"charge": "0", "starting_structures": "34, of which 4 gave electrons to the conduction band", "trapped_electrons": {"of_the_highest_filled_level": "Ga with 3 O has 25% (and gains 0.74 e), Ga with 4 O has 17% (and gains 0.51 e)", "closest_of_those_metals": "Ga–Ga at 2.65 Å, against 3.42 in the perfect film"}, "film's_change": {"furthest_move": "O by 0.54 Å", "move_over_0.5_Å": "1 O", "bonds_broken": "1 Ga–O and 1 Zn–O"}, "atoms_within_3.5_Å_xyz": "Ga -0.50 -0.79 1.22; Ga -1.05 0.84 -0.80; O 1.44 -0.52 1.40; Ga 2.05 -0.78 -0.26; O -0.27 -2.64 0.78; O -0.42 2.59 -0.96; O 1.40 -1.95 -1.58; O -2.21 -0.47 1.98; O -1.42 0.47 -2.63; O -2.86 1.08 -0.28; O 2.63 0.38 -1.62; Ga -0.02 -2.97 -1.00", "trapped_electrons'_Kohn–Sham_level_eV": {"r²SCAN": -1.43, "HSE06": -2.16, "DD-PBE0": -3.3, "HISS": -2.79, "HSE06, relaxed": -2.23}, "formation_energy_eV": {"r²SCAN": 4.59, "HSE06": 4.41, "DD-PBE0": 4.51, "HISS": 4.77, "HSE06, relaxed": 4.4}, "a_lower_form_one_hop_away": {"hop": "the vacancy moves", "barrier_in_r²SCAN_eV": 1.27, "formation_energy_eV": {"r²SCAN": 4.05, "HSE06": 3.87, "DD-PBE0": 3.99, "HISS": 4.27, "HSE06, relaxed": 3.87}}}], "level_(+2/0)_from_the_conduction_edge_eV": {"r²SCAN": 0.11, "HSE06": -0.16, "DD-PBE0": -0.68, "HISS": -0.46, "HSE06, relaxed": -0.18}, "that_level_with_the_lower_forms_one_hop_away_eV": {"r²SCAN": -0.16, "HSE06": -0.42, "DD-PBE0": -0.93, "HISS": -0.71, "HSE06, relaxed": -0.45}, "stable_charge_at_the_conduction_edge,_before_any_hop": {"r²SCAN": "+2", "HSE06": "0", "DD-PBE0": "0", "HISS": "0", "HSE06, relaxed": "0"}, "those_methods_agree_on_it": false, "levels_with_every_charge_at_the_chosen_site_eV": {"(+2/0)": {"r²SCAN": 0.1, "HSE06": -0.14, "DD-PBE0": -0.68, "HISS": -0.49, "HSE06, relaxed": -0.17}}, "notes": ["At charge +1, in r²SCAN, the highest filled level lies over the conduction edge or within 0.6 eV of it, so in a larger cell the band may take its electrons.", "In r²SCAN, the other charge is the stable one after that hop."], "note_on_the_runs": "A run of rough relaxations has up to four, with the time of all and the steps of the longest.", "run_times": ["rough r²SCAN relaxations of a search, in our DFT code, 25 runs (173 to 174 atoms): 65 to 1,847 s each on 4 vCPUs (AMD EPYC, Intel Xeon).", "relaxations with a learned potential, and not DFT, 2 runs (173 atoms): 6 to 7 s each on one shared H100.", "rough r²SCAN relaxations of a search, in our DFT code (174 atoms): 138 s on 8 vCPUs (AMD EPYC 9755).", "rough r²SCAN relaxations of a search, in our DFT code, 19 runs (173 to 174 atoms): 10 to 34 s each on one H100.", "r²SCAN relaxation and single point, in our DFT code, 5 runs (173 to 174 atoms): 12 to 17 s each on one H100.", "single points in HSE06, DD-PBE0, HISS, with the search for lower states, in our DFT code, 5 runs (173 to 174 atoms): 38 to 123 s each on one H100.", "HSE06 relaxation and single point, in our DFT code, 5 runs (173 to 174 atoms): 20 to 59 s each on one H100.", "the molecule O₂ in each method, in our DFT code (2 atoms): 44 s on one H200.", "r²SCAN force constants by finite differences, in our DFT code (174 atoms): 383 s on 8 vCPUs (AMD EPYC 9755).", "r²SCAN relaxation and single point, in our DFT code (174 atoms): 141 s on 8 vCPUs (AMD EPYC).", "single points in r²SCAN, HSE06, DD-PBE0, HISS, with the search for lower states, in our DFT code (174 atoms): 127 s on one H100.", "single points in HSE06, with the search for lower states, in our DFT code (174 atoms): 49 s on one H100."]}